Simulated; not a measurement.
{"material": "amorphous SiO₂/largely crystalline HfO₂ with an oxide layer of 50% La and 50% Sm", "family": "dipole layers between amorphous silica and largely crystalline hafnia", "design": {"dopant": "La", "codopant": "Sm", "share": 50}, "added_cations_1e14_per_cm2": {"La": 3.63, "Sm": 3.63}, "method": "Learned potentials made this structure. NEP89 quenched the two films, and PET-MAD relaxed them, and then, with every mass set to 25 u, melted the middle of the stack at 5000 K, held it at 3200 K for 4.5 ps, cooled it to 1400 K in 9 ps and then to 100 K, and relaxed it. r²SCAN in our DFT code at 500 eV (PAW, Γ point, dipole correction) then relaxed it for up to 12 steps, towards 0.12 eV/Å. Atoms tagged 0 stayed where the potentials put them, and those tagged 2 moved as one body. The undoped stacks' and crystalline oxides' values were calculated beforehand in our DFT code, with the same PAW files. A threshold shift is the vacuum step of a blank, which is the same stack with a layer of HfO₂, less this stack's. The learned potential is poor for open 4f shells, so it melted Y in place of Sm, and only the DFT relaxation tells the two apart. There Sm is trivalent, with its 4f electrons held in the core, so their levels are left out of the gap.", "check_against_measurements": "This method missed its check: for six elements, differences between mean shifts were 0.32 V off, where 0.25 was allowed and predicting no change gives 0.44. That supports a large change's direction, and not its size. The other quantities are unchecked. No measured shift was compared for Sm.", "limits": "There is no silicon channel, gate metal or fixed charge, and the layer was put at the interface by hand. The potentials have no explicit long-range electrostatics. PET-MAD's energies favour large dipoles more than r²SCAN's do, so it probably exaggerates differences between layers. The slab's free faces can set its gap. The melt's height is fixed by an assumed volume for each oxide, which the added thickness mostly repeats.", "note": "This is one small glass. Its step scatters from glass to glass by 0.6 to 1.2 V, depending on the layer, so only the mean of many is a prediction. A state's shares are as our DFT code divides it among the atoms, and another division would give other shares.", "caution": "Some of these results are doubtful; see the notes after them.", "zero_of_the_shifts": "The blank only adds HfO₂ to HfO₂, which should shift nothing, yet its vacuum step lies 0.26 ± 0.05 V from that of the stack with no layer, for an unknown cause. So the zero of these shifts is unsure by about that much, and those from the blank were mostly more negative than the measured ones.", "threshold_shift_of_all_cells_V": {"mean": -0.546, "standard_error": 0.072, "cells": 128, "mean_from_the_stack_with_no_layer": -0.282}, "r2SCAN": {"vacuum_step_hafnia_less_silica_eV": 0.61, "slab_gap_eV": 3.235, "highest_filled_state_shares": {"O": 0.95, "Si": 0.01, "Hf": 0.0, "Sm": 0.0, "La": 0.04}, "lowest_empty_state_shares": {"O": 0.6, "Si": 0.17, "Hf": 0.0, "Sm": 0.23, "La": 0.0}, "threshold_shift_V": -2.227, "largest_force_left_eV_per_angstrom": 0.09, "dopants": {"La": {"effective_coordination_number": 5.24, "oxygen_bond_angstrom": 2.45, "share_of_its_oxygens_on_Si": 0.53, "share_of_its_oxygens_on_Hf": 0.41}, "Sm": {"effective_coordination_number": 4.92, "oxygen_bond_angstrom": 2.292, "share_of_its_oxygens_on_Si": 0.63, "share_of_its_oxygens_on_Hf": 0.32}}, "Si_O_Si_bridges": 41, "oxygens_on_one_Si": 14, "O_O_bonds": 0}, "structure_from_the_learned_potentials": {"cell_angstrom": [10.5, 10.5, 29.0], "elements": "O O O O Si O Si O O O O O Si O O Si Si Si O Si Si O O O Si O Si O O Si O O O Si O O O O O Si Si O O Si O O O O O Si Si O O O O O O Si Si O Si O O O Si Si O O Si O O Si O O Hf Hf O O O O O O O O O Hf Hf O Hf O Hf Hf Hf Hf O O Hf O Hf O O O O O O O O Hf Hf O Hf Hf Hf O O O Hf O O O O O O Hf O Hf O O O O O O Hf Hf O O O Hf O O O O Hf Hf O O O Sm La La O O Sm O O La O Sm La O O O O Sm", "tags": "10110000110111101011100100001110110111110001000101110100000011100101001011211212112221121211122221221211121222221122222121121111121221211112221211111111111111111111", "positions_angstrom": [[4.384, 8.644, 9.716], [8.443, 6.073, 7.82], [7.745, 8.357, 11.82], [5.825, 9.597, 14.673], [9.724, 2.888, 8.302], [2.887, 0.908, 8.006], [4.263, 3.494, 6.974], [10.034, 6.24, 5.81], [0.986, 9.092, 10.0], [9.683, 10.473, 11.2], [4.219, 4.968, 6.307], [9.182, 6.445, 10.498], [3.435, 1.806, 9.251], [5.378, 6.155, 10.004], [3.039, 6.774, 11.043], [7.697, 0.242, 5.831], [1.828, 1.633, 12.01], [8.454, 5.959, 6.187], [7.904, 1.672, 11.716], [2.995, 6.708, 12.798], [6.191, 5.009, 10.782], [3.634, 6.554, 8.169], [2.22, 6.694, 6.004], [0.273, 2.225, 11.809], [1.938, 1.7, 6.92], [7.77, 4.581, 5.597], [6.352, 8.117, 6.091], [4.83, 7.526, 5.947], [7.484, 4.536, 9.741], [9.738, 10.48, 15.463], [6.808, 5.386, 14.703], [3.028, 2.708, 6.218], [8.911, 8.832, 8.997], [8.818, 5.439, 9.281], [8.655, 2.882, 7.114], [9.148, 2.004, 9.569], [4.098, 5.618, 13.311], [5.516, 3.576, 10.994], [2.482, 1.949, 10.517], [9.431, 1.562, 11.197], [7.491, 9.409, 8.474], [9.236, 10.458, 5.388], [0.541, 7.594, 7.905], [0.476, 9.54, 11.477], [6.641, 9.567, 5.359], [3.904, 3.24, 8.566], [10.012, 4.357, 8.936], [6.701, 10.019, 9.745], [6.643, 8.289, 7.674], [4.017, 7.017, 9.755], [7.771, 5.292, 13.416], [1.633, 10.458, 12.134], [7.672, 0.173, 7.466], [0.765, 10.276, 14.967], [0.144, 10.117, 7.673], [0.609, 8.67, 5.504], [5.844, 3.1, 6.803], [0.024, 8.908, 8.753], [0.727, 7.261, 6.305], [7.322, 1.73, 5.279], [8.988, 7.389, 11.877], [2.724, 2.036, 13.246], [1.564, 6.43, 13.525], [1.306, 0.767, 5.748], [0.179, 10.134, 6.042], [5.135, 9.936, 10.318], [0.671, 2.4, 7.72], [6.886, 5.612, 12.077], [3.73, 6.478, 6.571], [7.495, 7.1, 5.545], [4.778, 0.948, 9.614], [7.357, 3.101, 6.186], [5.161, 10.262, 11.847], [2.739, 3.44, 17.98], [7.535, 7.017, 23.293], [1.353, 3.535, 19.547], [10.387, 5.3, 20.02], [8.683, 1.767, 23.72], [5.142, 1.719, 19.992], [9.009, 3.519, 21.908], [3.503, 8.508, 16.313], [7.652, 8.774, 19.781], [3.432, 5.264, 23.718], [1.035, 3.514, 21.715], [0.996, 8.767, 23.673], [1.337, 0.024, 19.602], [9.234, 1.745, 18.385], [8.684, 8.765, 23.721], [6.598, 3.491, 19.561], [6.283, 3.519, 21.708], [3.932, 8.89, 18.219], [3.86, 1.753, 18.231], [1.118, 7.012, 19.639], [7.535, 3.517, 23.294], [3.438, 8.771, 23.717], [6.242, 8.769, 23.662], [4.874, 8.769, 22.187], [0.048, 7.067, 17.935], [10.126, 8.768, 22.198], [3.437, 1.768, 23.717], [7.953, 7.04, 17.992], [3.754, 3.517, 21.9], [9.397, 9.023, 16.221], [2.414, 5.495, 19.331], [2.422, 1.785, 19.816], [3.759, 7.018, 21.908], [10.407, 0.005, 18.246], [4.874, 1.769, 22.187], [7.538, 0.016, 23.294], [0.993, 1.769, 23.675], [10.126, 1.768, 22.2], [2.288, 3.516, 23.298], [6.556, 0.013, 19.621], [9.42, 1.441, 16.258], [9.007, 7.02, 21.902], [6.238, 5.268, 23.665], [2.288, 7.017, 23.298], [6.285, 7.016, 21.706], [1.037, 7.02, 21.714], [5.161, 5.21, 19.999], [3.758, 0.02, 21.901], [4.075, 5.252, 16.158], [5.028, 7.026, 18.081], [2.292, 0.017, 23.299], [4.159, 1.478, 16.112], [6.517, 7.005, 19.536], [6.509, 2.441, 15.046], [10.438, 1.771, 20.083], [7.668, 5.23, 19.684], [0.99, 5.272, 23.666], [2.698, 0.065, 18.052], [8.68, 5.27, 23.717], [4.871, 5.267, 22.189], [4.062, 5.054, 18.14], [6.242, 1.77, 23.661], [5.141, 8.804, 20.036], [9.484, 5.26, 16.155], [9.166, 5.271, 18.192], [7.842, 0.055, 17.939], [9.01, 0.017, 21.908], [1.036, 0.016, 21.718], [6.285, 0.017, 21.708], [9.111, 8.786, 18.286], [10.122, 5.271, 22.193], [10.395, 8.223, 12.189], [2.395, 8.571, 19.508], [3.53, 8.14, 13.41], [8.432, 3.358, 15.461], [3.036, 10.208, 14.633], [0.09, 6.993, 15.175], [10.356, 8.718, 20.059], [8.895, 6.546, 13.298], [6.364, 0.578, 16.102], [10.448, 3.483, 18.166], [8.593, 0.101, 14.319], [5.051, 7.149, 15.081], [7.981, 3.455, 17.816], [6.726, 2.193, 10.007], [4.507, 3.537, 14.638], [8.632, 3.964, 13.416], [5.291, 3.419, 18.029], [7.72, 1.773, 19.81], [5.269, 10.469, 18.016], [7.105, 10.075, 12.908]]}, "structure_after_r2SCAN": {"cell_angstrom": [10.5, 10.5, 29.0], "elements": "O O O O Si O Si O O O O O Si O O Si Si Si O Si Si O O O Si O Si O O Si O O O Si O O O O O Si Si O O Si O O O O O Si Si O O O O O O Si Si O Si O O O Si Si O O Si O O Si O O Hf Hf O O O O O O O O O Hf Hf O Hf O Hf Hf Hf Hf O O Hf O Hf O O O O O O O O Hf Hf O Hf Hf Hf O O O Hf O O O O O O Hf O Hf O O O O O O Hf Hf O O O Hf O O O O Hf Hf O O O Sm La La O O Sm O O La O Sm La O O O O Sm", "tags": "10110000110111101011100100001110110111110001000101110100000011100101001011211212112221121211122221221211121222221122222121121111121221211112221211111111111111111111", "positions_angstrom": [[4.368, 8.623, 9.67], [8.443, 6.073, 7.82], [7.841, 8.215, 11.628], [6.128, 9.169, 14.439], [9.724, 2.888, 8.302], [2.887, 0.908, 8.006], [4.263, 3.494, 6.974], [10.034, 6.24, 5.81], [1.024, 9.046, 9.967], [9.754, 10.435, 11.109], [4.219, 4.968, 6.307], [9.327, 6.404, 10.436], [3.443, 1.803, 9.242], [5.459, 6.182, 9.943], [3.047, 6.601, 10.875], [7.697, 0.242, 5.831], [1.897, 1.558, 11.991], [8.454, 5.959, 6.187], [7.958, 1.626, 11.614], [3.159, 6.412, 12.568], [6.198, 5.008, 10.752], [3.634, 6.554, 8.169], [2.22, 6.694, 6.004], [0.339, 2.138, 11.851], [1.938, 1.7, 6.92], [7.77, 4.581, 5.597], [6.352, 8.117, 6.091], [4.83, 7.526, 5.947], [7.49, 4.545, 9.69], [10.057, 10.03, 15.118], [7.076, 4.911, 14.5], [3.028, 2.708, 6.218], [8.91, 8.83, 8.966], [8.835, 5.43, 9.267], [8.655, 2.882, 7.114], [9.237, 1.966, 9.543], [4.309, 5.32, 12.952], [5.539, 3.561, 10.934], [2.497, 1.946, 10.497], [9.504, 1.53, 11.174], [7.491, 9.409, 8.474], [9.236, 10.458, 5.388], [0.541, 7.594, 7.905], [0.531, 9.492, 11.454], [6.641, 9.567, 5.359], [3.904, 3.24, 8.566], [10.012, 4.357, 8.936], [6.683, 9.988, 9.758], [6.643, 8.289, 7.674], [4.064, 6.988, 9.7], [7.983, 5.088, 13.187], [1.726, 10.394, 12.05], [7.672, 0.173, 7.466], [1.089, 9.724, 14.728], [0.144, 10.117, 7.673], [0.609, 8.67, 5.504], [5.844, 3.1, 6.803], [0.024, 8.908, 8.753], [0.727, 7.261, 6.305], [7.322, 1.73, 5.279], [9.105, 7.307, 11.815], [2.841, 1.941, 13.188], [1.74, 6.076, 13.244], [1.306, 0.767, 5.748], [0.179, 10.134, 6.042], [5.081, 9.918, 10.296], [0.671, 2.4, 7.72], [6.978, 5.601, 11.999], [3.73, 6.478, 6.571], [7.495, 7.1, 5.545], [4.769, 0.913, 9.561], [7.357, 3.101, 6.186], [5.055, 10.239, 11.826], [3.09, 2.99, 17.599], [7.905, 6.546, 22.885], [1.697, 3.086, 19.138], [10.744, 4.838, 19.599], [9.053, 1.296, 23.313], [5.502, 1.276, 19.597], [9.379, 3.047, 21.5], [3.811, 8.066, 15.976], [8.003, 8.302, 19.419], [3.803, 4.792, 23.31], [1.405, 3.043, 21.307], [1.366, 8.295, 23.266], [1.684, -0.436, 19.192], [9.585, 1.296, 18.016], [9.054, 8.294, 23.313], [6.944, 3.029, 19.155], [6.654, 3.048, 21.3], [4.277, 8.431, 17.871], [4.202, 1.308, 17.881], [1.46, 6.554, 19.24], [7.906, 3.046, 22.886], [3.809, 8.299, 23.309], [6.613, 8.297, 23.254], [5.245, 8.298, 21.78], [0.391, 6.642, 17.524], [10.497, 8.296, 21.791], [3.808, 1.296, 23.309], [8.303, 6.584, 17.614], [4.124, 3.046, 21.492], [9.559, 8.618, 15.845], [2.76, 5.06, 18.904], [2.77, 1.33, 19.425], [4.129, 6.547, 21.5], [10.764, -0.462, 17.834], [5.244, 1.298, 21.779], [7.908, -0.455, 22.886], [1.364, 1.298, 23.268], [10.496, 1.297, 21.792], [2.658, 3.045, 22.89], [6.911, -0.448, 19.258], [9.73, 0.971, 15.909], [9.378, 6.549, 21.495], [6.608, 4.797, 23.257], [2.658, 6.546, 22.89], [6.655, 6.545, 21.298], [1.407, 6.549, 21.306], [5.519, 4.748, 19.583], [4.128, -0.451, 21.493], [4.36, 4.833, 15.783], [5.382, 6.577, 17.67], [2.663, -0.454, 22.891], [4.526, 1.085, 15.758], [6.87, 6.538, 19.136], [6.835, 1.916, 14.408], [10.805, 1.311, 19.671], [8.023, 4.756, 19.276], [1.361, 4.8, 23.258], [3.053, -0.385, 17.652], [9.051, 4.799, 23.309], [5.242, 4.796, 21.782], [4.407, 4.605, 17.751], [6.612, 1.299, 23.253], [5.501, 8.322, 19.639], [9.795, 4.833, 15.77], [9.5, 4.797, 17.793], [8.211, -0.399, 17.635], [9.381, -0.454, 21.5], [1.407, -0.455, 21.31], [6.656, -0.455, 21.3], [9.439, 8.335, 17.94], [10.492, 4.799, 21.785], [10.491, 8.153, 12.151], [2.737, 8.114, 19.118], [3.732, 7.823, 13.167], [8.796, 2.921, 14.964], [3.369, 9.863, 14.412], [0.39, 6.677, 14.951], [10.708, 8.256, 19.658], [9.014, 6.412, 13.192], [6.766, 0.205, 15.828], [10.802, 3.023, 17.745], [9.041, -0.221, 13.878], [5.347, 6.767, 14.749], [8.319, 2.976, 17.398], [6.776, 2.172, 9.867], [4.8, 3.132, 14.289], [8.879, 3.819, 12.897], [5.641, 2.963, 17.603], [8.073, 1.333, 19.436], [5.599, 10.015, 17.677], [7.24, 10.024, 12.665]]}, "notes_on_the_results": {"known_limit": "Where our DFT code holds a lanthanide's 4f shell in the core, it uses pslibrary's PAW files with an added f projector. That projector was set by agreement with VASP, so a repeat in VASP isn't wholly independent. "}, "run_times": ["melt and quench of 2 cells with the learned potential PET-MAD, 64 runs (164 atoms): 2,513 to 6,662 s each on 4 vCPUs (AMD EPYC, Intel Xeon).", "r²SCAN relaxation in our DFT code, 128 runs (164 atoms): 166 to 1,082 s each on 16 vCPUs (AMD EPYC, Intel Xeon).", "HSE06 single point in our DFT code, 4 runs (164 atoms): 564 to 1,004 s each on 16 vCPUs (AMD EPYC, Intel Xeon)."]}